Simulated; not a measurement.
{"property": "core-level binding energies and their shifts (XPS)", "surface": "bare Ge(100), with buckled dimers (p(2×2))", "species": "HI (hydrogen iodide), after a reaction on the surface. It is split into I (bonded to the surface's Ge) and H (bonded to the surface's Ge). Within the adsorbate 1 I–H bond opened.", "structure_from": "r²SCAN+rVV10 in our DFT code relaxed it, after a search with a learned potential. That search was for the whole adsorbate and met this product on the way, so other products may lie lower, and the barrier to it wasn't calculated. In that functional it lies at -2.29 eV from the clean slab and the free adsorbate.", "series": ["Core levels of the products of the adsorption of the hydrogen halides on bare Ge(100), with buckled dimers (p(2×2)), changing the halogen"], "slab": "The slab was cut from the bulk crystal, with 7 atomic layers and an H-capped back. The lowest 2 layers and their H are held. Here its cell has 56 Ge, 17 H and I in all, on 1.28 nm², which makes 0.78 of the added species per nm². The p(2×2) buckling stands in for the real face's closely related c(4×2).", "definition": "A binding energy is the energy that takes one electron out of that atom's core shell, with the other electrons relaxed and the nuclei held, as in the main line of an X-ray photoelectron spectrum (XPS). It counts from the clean face's vacuum level, with the substrate's own lines held where they are on the clean face, as spectra are aligned in practice. A measured spectrum counts from the sample's Fermi level, and so lies several eV lower, so it's the distances between the lines here, the substrate's included, that compare with one. A shift is this line less the other, so that a positive one is a higher binding energy. Its initial-state part is the change in the depth of the shell's Kohn–Sham level without a hole, and its final-state part is the rest, which is negative where the hole is better screened. Satellites, multiplets and vibrations are left out.", "method": "Plane-wave PAW DFT in VASP 6.6.1, in r²SCAN, HSE06 and PBEsol, all on that one structure, with a cutoff of 450 eV, real-space projectors, Gaussian smearing of 0.05 eV, a shifted 2×2 mesh, and the Coulomb kernel cut off across the vacuum. The PAW files are Ge_d, H and I. Each energy is the difference of two self-consistent total energies, with and without the hole (ΔSCF). The hole is spherical and has no spin, and the rest of the core is frozen. The runs have no spin. The electron leaves the slab. Our own classical correction turns the thin slab, with a hole in every cell, into a thick solid with one hole. It treats the hole as a charge in a layered dielectric (after Komsa and Pasquarello, Phys. Rev. Lett. 110, 095505, 2013), whose permittivity is the slab's own answer to a field in r²SCAN. With a hole the bands' fillings are held, with few or no empty bands, so VASP's warnings of too few bands and of their order are expected. The energy is minimised until a step gains under 3 meV, or for at most 16 steps (twice, if those still gain over 30), in PBEsol from the ground state's orbitals, and then in each other functional from the last one's. That aims at the state which grows out of the ground state, though where the hole pulls an empty level down, electrons can drift into it. Ge's 3d shell is in the valence, so a hole in its 3p shell stands in for one in 3d. HSE06 took one point of that mesh, plus r²SCAN's change from there to the whole mesh. Charges are Bader's, from critic2, and count the hole's own. They're only a rough guide to a shift, since a hole makes its atom's basin swell, and the border between two atoms of one element moves easily. So a species' gain of Bader electrons overstates what the hole draws from the slab, most of all where its atom is bonded to the surface. A bond here is a distance within about 0.4 Å of the sum of two covalent radii.", "scale": "The calculation gives only differences, so each functional is made to match one measured line of each element, which no shift depends on: I 3d5/2 at 627.56 eV in HI gas (as given by Beach, 1985); Ge 3d5/2 at 36.85 eV in GeH4 gas (our estimate from the unresolved doublet's 36.9 eV in Perry and Jolly, 1973, on a later calibration).", "known_errors": "Our lab check was on bare and ended faces of Si, Ge, diamond and SiC, small organic molecules on Si and Ge, and bare III–V faces. r²SCAN missed 31 measured shifts between two lines of one element in one sample by 0.12 eV on average, or 25% of their mean size (HSE06 by 0.12 eV and PBEsol by 0.14 eV), and by 0.6 at most, and had the right sign in 24 of the 25 of 0.2 eV or more. It missed 6 distances between lines of unlike elements by 0.17 eV on average, or 0.06% (HSE06 by 0.16 eV and PBEsol by 0.24 eV), and by 0.3 at most. In a change of those from one species or surface to another it missed by 0.23 eV, or 25% of the changes' mean size. That met our own marks. It had no case like this one, with such a species on this sort of substrate, so these values' errors may be larger. On the molecules by which we chose the PAW files, r²SCAN's shifts differed on average from those of all-electron PySCF, whose whole core relaxes, by 0.05 eV for I (1%; 3 molecules; 0.32 eV in the final-state part alone) and 0.04 eV for Ge (1%; 5 molecules; 0.10 eV in the final-state part alone). In tests on a few insulators and semiconductors, a line moved by 0.03 eV on average and 0.16 at most with the holes twice as far apart, at the same coverage (21 holes, in PBEsol); by 0.03 eV on average and 0.10 at most with a thicker slab (9 holes, in PBEsol); by 0.01 eV on average and 0.08 at most with a finer k-mesh (15 holes, in PBEsol); by 0.03 eV on average and 0.13 at most with a cutoff of 600 eV and exact projectors (9 holes, in r²SCAN). No shift of a surface species from a free molecule was checked against measurements, and such a one also has the error of the face's vacuum level. The lines are for this coverage, and include the field of the species in the other cells. In three PBEsol tests outside metals, a quarter of the coverage moved a line by 0.14 to 0.37 eV, or 14 to 27% of the species' change to the vacuum level. A line also depends on its structure: bonds 0.02 Å shorter moved one molecule's Hf 4f by 0.22 eV.", "substrate": {"about": "Its own lines are of a hole on one atom near the clean slab's middle, which is only 4 Å under its outermost atoms, moved by their initial-state shifts to the mean of that element's atoms there.", "binding_energy_eV": {"Ge 3d5/2": {"r²SCAN": 33.8, "HSE06": 33.82, "PBEsol": 33.82}}, "standard_deviation_of_those_atoms'_levels_in_r²SCAN_eV": {"Ge": 0.07}, "electronic_permittivity_in_the_slab's_middle_in_r²SCAN": 15.7, "change_of_the_vacuum_level_from_the_clean_face's_in_r²SCAN_eV": 0.22}, "lines": [{"line": "I 3d5/2", "atom": "I1", "which_is": "I, bonded to Ge of the surface", "atoms_like_it_with_itself": 1, "bond_lengths_ang": {"surface Ge": [2.56]}, "height_over_the_clean_face's_outermost_heavy_atom_ang": 1.9, "binding_energy_eV": {"r²SCAN": 623.97, "HSE06": 623.94, "PBEsol": 623.97}, "shifts": [{"from": "free HI's I bonded to H", "eV": {"r²SCAN": -3.59, "HSE06": -3.62, "PBEsol": -3.59}, "initial-state_part_in_r²SCAN_eV": -0.61, "final-state_part_in_r²SCAN_eV": -2.98}], "in_r²SCAN": {"bader_charge_without_and_with_the_hole_e": [-0.37, 0.18], "species'_gain_of_bader_electrons_with_the_hole": 0.46, "correction_for_the_hole's_images_already_included_eV": 2.49}}, {"line": "Ge 3d5/2", "atom": "Ge2", "which_is": "surface Ge bonded to 3 Ge, and to I of the species", "atoms_like_it_with_itself": 1, "bond_lengths_ang": {"Ge": [2.46, 2.46, 2.51], "species I": [2.56]}, "height_over_the_clean_face's_outermost_heavy_atom_ang": -0.5, "binding_energy_eV": {"r²SCAN": 34.1, "HSE06": 34.16, "PBEsol": 34.11}, "shifts": [{"from": "the substrate's own line", "eV": {"r²SCAN": 0.3, "HSE06": 0.33, "PBEsol": 0.29}, "initial-state_part_in_r²SCAN_eV": 0.17, "final-state_part_in_r²SCAN_eV": 0.13}], "in_r²SCAN": {"bader_charge_without_and_with_the_hole_e": [0.23, -0.1], "correction_for_the_hole's_images_already_included_eV": 2.25}}, {"line": "Ge 3d5/2", "atom": "Ge3", "which_is": "surface Ge bonded to H and 3 Ge", "atoms_like_it_with_itself": 1, "bond_lengths_ang": {"H": [1.54], "Ge": [2.46, 2.46, 2.51]}, "height_over_the_clean_face's_outermost_heavy_atom_ang": -0.4, "binding_energy_eV": {"r²SCAN": 34.0, "HSE06": 34.04, "PBEsol": 33.99}, "shifts": [{"from": "the substrate's own line", "eV": {"r²SCAN": 0.2, "HSE06": 0.22, "PBEsol": 0.17}, "initial-state_part_in_r²SCAN_eV": 0.04, "final-state_part_in_r²SCAN_eV": 0.16}], "in_r²SCAN": {"bader_charge_without_and_with_the_hole_e": [0.33, 0.02], "correction_for_the_hole's_images_already_included_eV": 2.22}}], "agreement_of_the_functionals": {"shifts_whose_sign_they_agree_on": 3, "shifts_whose_sign_they_disagree_on": 0, "their_mean_span": "0.04 eV, or 3% of the shifts' mean size"}, "clean_face's_top_atoms'_binding_energies_in_r²SCAN_eV": ["Ge bonded to 3 Ge, 0.0 Å deep: 33.29", "Ge bonded to 4 Ge, 1.6 Å deep: 33.65", "Ge bonded to 3 Ge, 0.8 Å deep: 33.86"], "structure": {"about": "In Å, with z along the outward normal. The atoms with lines are numbered, and the rest of the species and the slab's nearest atoms follow.", "cell_ang": [[11.313, 0.0, 0.0], [0.0, 11.313, 0.0], [0.0, 0.0, 22.0]], "atoms": ["I1 0.00 0.00 0.00", "Ge2 -0.61 0.61 -2.41", "Ge3 -2.38 2.38 -2.30", "H -2.75 2.75 -0.86", "Ge -4.29 1.50 -3.56", "Ge -1.71 -1.29 -3.52", "Ge 1.30 1.71 -3.52", "Ge -1.49 4.30 -3.56"]}, "run_times": ["the ground state of a slab in VASP, in PBEsol and then r²SCAN, with its answer to a field (74 atoms): 1,344 s on 16 vCPUs (AMD EPYC).", "the ground state of a slab in VASP, in PBEsol and then r²SCAN and then HSE06 (74 atoms): 2,008 s on 16 vCPUs (Intel Xeon).", "a core hole of a slab in VASP, in PBEsol and then r²SCAN, 3 runs (74 atoms): 479 to 655 s each on 16 vCPUs (AMD EPYC, Intel Xeon).", "a core hole of a slab in VASP, in PBEsol and then r²SCAN and then HSE06, 3 runs (74 atoms): 1,094 to 1,820 s each on 16 vCPUs (AMD EPYC, Intel Xeon)."]}